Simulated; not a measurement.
{"formula": "Al2SiO4(OH)2", "space_group": "Pnma", "property": "relaxed structure and ground state", "method": {"name": "vdW-DF2", "program": "VASP 6.6.1", "in_general": "The crystal is relaxed with density functional theory in VASP, a plane-wave PAW code, using vdW-DF2, a nonlocal van der Waals functional, with spin. DFT starts from a learned potential's guess (PET-MAD or PET-OMat) where that lies near the starting structure, and from the starting structure too where the guess goes far. A few collinear magnetic orders are tried wherever a moment survives, and the relaxation keeps the starting symmetry unless such an order lowers it. All this is at 0 K, for perfectly ordered crystals, without zero-point energy, spin–orbit coupling or a Hubbard U. VASP gives the energies, forces and stresses, and our own optimiser moves the atoms and the cell, with the stress corrected for the finite cutoff.", "caveats": ["The real crystal has each H in one of two places at random. This is an ordered model of it."]}, "structure": {"cell": {"a": 9.134, "b": 8.729, "c": 4.761}, "sites": [["Al", "8d", 0.1306, 0.0805, 0.0948], ["H", "8d", 0.225, 0.1365, 0.5455], ["Si", "4c", 0.4401, 0.25, 0.897], ["O", "4c", 0.0315, 0.25, 0.299], ["O", "4c", 0.256, 0.25, 0.9333], ["O", "8d", 0.0083, 0.5961, 0.2097], ["O", "8d", 0.2483, 0.5614, 0.9055]], "relaxed_in": "vdW-DF2", "starting_structure": "a calculated one from the Open Quantum Materials Database", "before_relaxation": {"space_group": "Pnma", "cell": {"a": 8.948, "b": 8.479, "c": 4.662}, "sites": [["Al", "8d", 0.1298, 0.0802, 0.0974], ["H", "8d", 0.2211, 0.1383, 0.5615], ["Si", "4c", 0.4392, 0.25, 0.9004], ["O", "4c", 0.0276, 0.25, 0.2897], ["O", "4c", 0.2531, 0.25, 0.9283], ["O", "8d", 0.0061, 0.5933, 0.2162], ["O", "8d", 0.2482, 0.5652, 0.9115]]}}, "values": {"volume_Å3_per_atom": 8.63, "density_g_per_cm3": 3.15, "formation_energy_eV_per_atom": -2.582, "band_gap_eV": 5.14, "least_direct_gap_eV": 5.14, "magnetic_order": "none"}, "notes_on_the_results": {"notes": ["Relaxed Al₂SiO₄(OH)₂: space group Pnma, 44 atoms in the primitive cell, 8.63 Å³ per atom, 3.15 g/cm³", "Neighbours: Al has 6 O at 1.85 to 2.02 Å [AlO₆ octahedron, angles 84 to 101°]. H has 1 O at 0.97 Å, and faces 1 O at 2.11 Å (O–H···O 152°). Si has 4 O (1 at 1.67, 2 at 1.68 and 1 at 1.69 Å) [SiO₄ tetrahedron, angles 106 to 114°]. O1, O2 and O3 have 1 Si at 1.67 to 1.69 Å and 2 Al at 1.93 to 2.02 Å. O4 has 1 H at 0.97 Å and 2 Al at 1.85 and 1.87 Å (Al–O–Al 142°). The shortest Al–Al distance is 2.91 Å and Al–Si 3.27 Å.", "Formation energy: −2.582 eV per atom, from fcc Al (space group Fm-3m), H₂ molecules, Si (space group Fd-3m) and O₂ molecules.", "Magnetism: no moments survive from a start with parallel spins.", "Band gap (vdW-DF2): 5.14 eV, direct, at Γ. The valence bands are as high at the zone-boundary point k = (0, 0, 0.5), to within 0.01 eV. Here k is in the reciprocal axes of the conventional cell."]}, "run_times": {"this_calculation": ["The learned potential PET-MAD, first guess at the structure, which DFT may not use (44 atoms): 22 s on 4 vCPUs (AMD EPYC).", "VASP, vdW-DF2 single point, 2 runs (44 atoms): 3.4 min (16 k-points, spin-polarised, light settings) and 3.7 min (60 k-points) on 32 vCPUs (AMD EPYC).", "The learned potential PET-OMat, finite-difference Hessian to precondition DFT's relaxation (44 atoms): 14 s on 4 vCPUs (Intel Xeon).", "VASP, vdW-DF2 relaxation (44 atoms, 16 k-points, 5 steps): 4.0 min on 32 vCPUs (Intel Xeon).", "VASP, vdW-DF2 single point with band energies (44 atoms, 24 k-points, bands at 82 k-points): 7.0 min on 32 vCPUs (AMD EPYC).", "Together these used 9.6 vCPU-hours."]}}